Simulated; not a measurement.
{"subject": "Si₃Ge with Se on 2.08% of the Si sites (7.5×10²⁰ cm⁻³)", "series": ["Dopants on 2.08% of the Si sites of Si₃Ge (7.5×10²⁰ cm⁻³)", "Se on Si in Si₃Ge"], "host": {"name": "Si₃Ge", "space_group": "P-4m2", "conventional_vectors_ang": {"a": [0.0, -3.886, 0.0], "b": [3.886, 0.0, 0.0], "c": [0.0, 0.0, 5.493]}, "about": "Its lattice was relaxed beforehand in our DFT code, with r²SCAN. It's an ordered model of an alloy whose real crystals are usually disordered.", "conduction_edge_at": "M", "valence_edge_at": "Γ"}, "cell": {"about": "One neutral dopant in a periodic cell with the undoped lattice, so the dopants form an ordered array, all of them substitutional, with no pairs, clusters or compensating defects. It doesn't show whether so much can be dissolved, or how much of it would be active in a real sample. In particular, one neutral dopant can't form a negative DX centre by taking another's electron.", "formula": "Ge16Si47Se", "nearest_dopants_apart_ang": 11.0, "vectors_ang": [[0.0, 0.0, -10.985], [7.771, 7.771, 5.493], [7.771, -7.771, -5.493]]}, "structure": {"method": "r²SCAN in VASP 6.6.1 (our patched build), on a k-mesh of 3×3×3, through Γ, with our own optimiser. PBEsol first relaxed 12 starts with no symmetry in a cell of 64 atoms: the dopant on each of the 2 distinct sites, and on the best one or two, with its neighbours moved out or in, with a bond broken in either of two ways, and shaken. r²SCAN then relaxed the lowest few there, each with the symmetry that it nearly had, and the best once more with no symmetry and a bond stretched. A form with less symmetry is taken only if it's lower by about 0.03 eV. In r²SCAN, a dopant whose valence differs from the replaced atom's began with a moment, and unless one is given lost it, or was lower without it. A hybrid's own relaxation, which wasn't run, might trap a carrier that this leaves free.", "known_error": "The search can miss a lower form for a dopant with two or more spare electrons. ", "site": "Si 2g, beside 2 Si and 2 Ge", "point_group": "mm2", "keeps_the_site's_symmetry": true, "dopant's_move_ang": 0.02, "bonds_ang": ["Si 2.520", "Si 2.520", "Ge 2.631", "Ge 2.631"], "the_replaced_atom's_bonds_ang": ["Si 2.362", "Si 2.362", "Ge 2.396", "Ge 2.396"], "atoms_near_the_dopant_ang": ["Se 0.000 0.000 0.000", "Si 2.081 0.000 1.421", "Si -2.081 0.000 1.421", "Ge 0.000 -2.124 -1.553", "Ge 0.000 2.124 -1.553", "Si 1.945 -1.960 2.681", "Si -1.945 -1.960 2.681", "Si -1.945 1.960 2.681", "Si 1.945 1.960 2.681", "Si 3.905 0.000 -0.032", "Si -3.905 0.000 -0.032", "Si 0.000 3.915 0.000", "Si 0.000 -3.915 0.000", "Si 1.973 -1.943 -2.856", "Si -1.973 -1.943 -2.856", "Si -1.973 1.943 -2.856", "Si 1.973 1.943 -2.856"], "other_forms": [{"energy_over_it_eV": 0.27, "site": "Si 1c, beside 4 Si", "point_group": "-42m", "keeps_the_site's_symmetry": true, "dopant's_move_ang": 0.0, "bonds_ang": ["Si 2.548", "Si 2.548", "Si 2.548", "Si 2.548"]}], "notes": ["Another site or form lies close, and the other methods might prefer it."]}, "lattice_strain": {"method": "r²SCAN in VASP 6.6.1 (our patched build): the doped cell's stress, less the undoped cell's and corrected for the plane waves' cutoff and the forces left on its atoms, over the host's stiffness. This is the strain that would free the cell, to first order, averaged over the dopant's orientations. It includes the free carriers' own effect. The bands below are at the undoped lattice, and the gap's further change is the undoped host's under this strain, in r²SCAN.", "known_error": "Against measured lattices, for 17 dopants in Si, Ge, diamond, GaAs, GaSb and two oxides, the median error in the strain over the dopants' density was 0.25 Å³, or 9%, with every sign right, which passed our check. In those oxides, Nb's in SrTiO₃ was 1% too large, and Sn's in In₂O₃ 37% too small. It has no layered host. ", "mean_linear_strain_percent": 0.142, "by_axis_percent": {"across c": 0.098, "along c": 0.231}, "linear_strain_over_the_dopants'_density_ang3": 1.89, "gap's_further_change_eV": 0.001}, "bands": {"method": "Each method is a self-consistent run in VASP 6.6.1 (our patched build) on the structure above, with a Gaussian smearing of 0.08 eV and no spin–orbit coupling. Our own script unfolds its orbitals by projecting them on the host's Bloch states. A doped cell's band edge is where most of the weight of the host's edge state has gone, so the dopant's own states may lie in the gap beyond it. Where the dopant splits degenerate states, an edge or valley is the mean of those that fold onto one k-point of the cell. Changes are from the same cell with no dopant, and an edge's own shift is against the mean potential at the cores of the host's atoms beyond the dopant's neighbours. A share on an atom is that of the weight within all the atoms' spheres. Carriers count as free where over half of their orbital (or 35%, if that gives a whole number of them) lies on the host's few states nearest the edge, or nearly all on its nearest dozen, and the edge itself holds some. Two filled orbitals that share one such state evenly count as one. The plane waves reach 330 eV, with the PAW files Ge_GW, Se_GW and Si_GW.", "known_error": "Which of a dopant's carriers are bound, and its own levels, weren't checked against measurements, and one dopant in a cell can't be a mixture of charge states. Mo on 6.25% of In₂O₃'s In sites has no free electrons here in HSE06, though measured Mo-doped films have 2 to 5×10²⁰ cm⁻³. In our tests on F in ZnO and Al in Si, a cutoff of 620 eV with finer grids moved the meta-GGAs' change of gap, Fermi level and mass by at most 1%. For Al in 54 atoms of Si, a finer k-mesh moved HSE06's by 3%, 1% and under 1%. The array's shape matters. For 147 dopants in two shapes of cell, scaled to one concentration, r²SCAN's change of gap differed by a median of 0.012 eV (28% of it), and for one in ten by over 0.04 eV, or more than its own size.", "HSE06, a screened hybrid": {"k_mesh": "2×2×2, shifted off Γ", "spin": "It was run without spin.", "outcome": "The dopant mixes so strongly with the host's conduction band that its electrons are neither clearly free nor clearly bound, so they are given no number, Fermi level or mass.", "undoped_gap_eV": 0.908, "gap_change_eV": 0.031, "conduction_edge": {"shift_eV": -0.064, "weight_kept_percent": 97, "on_the_dopant_percent": 2.3}, "valence_edge": {"shift_eV": -0.095, "weight_kept_percent": 97, "on_the_dopant_percent": 2.0}, "gap_between_the_cell's_filled_and_empty_bands_at_the_k_points_run_eV": -0.244, "next_valleys": [{"band": "conduction", "at": "0.33 of the way from Γ to Z", "from_the_edge_when_undoped_eV": 0.179, "change_eV": null}], "notes": ["The cell's own gap is negative, as its filled and empty bands overlap."]}, "r²SCAN, a meta-GGA": {"k_mesh": "6×6×6, shifted off Γ", "spin": "It was started with a moment, and lost it.", "outcome": "The dopant mixes so strongly with the host's conduction band that its electrons are neither clearly free nor clearly bound, so they are given no number, Fermi level or mass.", "undoped_gap_eV": 0.553, "gap_change_eV": 0.047, "conduction_edge": {"shift_eV": -0.054, "weight_kept_percent": 95, "on_the_dopant_percent": 2.3}, "valence_edge": {"shift_eV": -0.101, "weight_kept_percent": 96, "on_the_dopant_percent": 2.2}, "next_valleys": [{"band": "conduction", "at": "0.33 of the way from Γ to Z", "from_the_edge_when_undoped_eV": 0.189, "change_eV": -0.186}]}, "TASK, a meta-GGA made for band gaps": {"k_mesh": "6×6×6, shifted off Γ", "spin": "It was started with a moment, and lost it.", "outcome": "The dopant mixes so strongly with the host's conduction band that its electrons are neither clearly free nor clearly bound, so they are given no number, Fermi level or mass.", "undoped_gap_eV": 0.757, "gap_change_eV": 0.035, "conduction_edge": {"shift_eV": -0.073, "weight_kept_percent": 96, "on_the_dopant_percent": 2.6}, "valence_edge": {"shift_eV": -0.108, "weight_kept_percent": 96, "on_the_dopant_percent": 2.2}, "next_valleys": [{"band": "conduction", "at": "0.33 of the way from Γ to Z", "from_the_edge_when_undoped_eV": 0.254, "change_eV": null}]}, "LAK, a meta-GGA made for gaps and bonding": {"k_mesh": "6×6×6, shifted off Γ", "spin": "It was started with a moment, and lost it.", "outcome": "The dopant mixes so strongly with the host's conduction band that its electrons are neither clearly free nor clearly bound, so they are given no number, Fermi level or mass.", "undoped_gap_eV": 0.929, "gap_change_eV": 0.025, "conduction_edge": {"shift_eV": -0.07, "weight_kept_percent": 96, "on_the_dopant_percent": 3.2}, "valence_edge": {"shift_eV": -0.095, "weight_kept_percent": 97, "on_the_dopant_percent": 2.0}, "next_valleys": [{"band": "conduction", "at": "0.33 of the way from Γ to Z", "from_the_edge_when_undoped_eV": 0.156, "change_eV": null}]}, "agreement": "At the undoped lattice the gap widens in HSE06, r²SCAN, TASK and LAK."}, "run_times": ["PBEsol relaxation of a doped cell in VASP, 12 runs (64 atoms): 214 to 567 s each on 8 vCPUs (AMD EPYC, Intel Xeon).", "r²SCAN relaxation of a doped cell in VASP, 5 runs (64 atoms): 231 to 789 s each on 32 vCPUs (AMD EPYC, Intel Xeon).", "r²SCAN relaxation of a doped cell in VASP (64 atoms): 671 s on 16 vCPUs (AMD EPYC).", "r²SCAN bands of the doped cell in VASP, 2 runs (64 atoms): 900 to 2,277 s each on 32 vCPUs (AMD EPYC).", "r²SCAN stress of the doped cell in VASP (64 atoms): 3,415 s on 32 vCPUs (AMD EPYC).", "r²SCAN stress of the undoped cell in VASP (64 atoms): 1,461 s on 32 vCPUs (AMD EPYC).", "r²SCAN bands of the undoped cell in VASP (64 atoms): 530 s on 32 vCPUs (Intel Xeon).", "r²SCAN bands of the undoped cell with carriers in a uniform background in VASP (64 atoms): 568 s on 32 vCPUs (AMD EPYC).", "TASK bands of the doped cell in VASP (64 atoms): 1,836 s on 32 vCPUs (AMD EPYC).", "TASK bands of the undoped cell in VASP (64 atoms): 717 s on 32 vCPUs (Intel Xeon).", "TASK bands of the undoped cell with carriers in a uniform background in VASP (64 atoms): 790 s on 32 vCPUs (Intel Xeon).", "LAK bands of the doped cell in VASP (64 atoms): 1,764 s on 32 vCPUs (AMD EPYC).", "LAK bands of the undoped cell in VASP (64 atoms): 839 s on 32 vCPUs (Intel Xeon).", "LAK bands of the undoped cell with carriers in a uniform background in VASP (64 atoms): 668 s on 32 vCPUs (Intel Xeon).", "HSE06 bands of the doped cell in VASP (64 atoms): 2,091 s on 32 vCPUs (AMD EPYC).", "HSE06 bands of the undoped cell in VASP (64 atoms): 1,916 s on 32 vCPUs (AMD EPYC)."]}